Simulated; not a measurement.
{"formula": "Mg5CdO6", "space_group": "C2/m", "property": "Seebeck coefficient against doping and temperature", "of": {"carriers": "electrons"}, "method": {"name": "Boltzmann equation at a constant relaxation time, on HSE06's bands with spin–orbit coupling, as our own script fitted them to its levels and r²SCAN's", "program": "Our DFT code and BoltzTraP2 26.3.1", "known_error": "In our only tests with gaps over 1 eV in r²SCAN, on three oxides and TiCoSb, whose gaps reach 2.2 eV, it fell short of all 14 measured coefficients, typically by a third."}, "notes": ["BoltzTraP2 interpolated the bands from 266 k-points that symmetry leaves distinct, and misses further points near the edges by about 1 meV.", "Each mass is that of one parabolic band with as many electrons and the same conductivity or Seebeck coefficient.", "The values without an axis are for grains of all orientations side by side. In so low a symmetry the axes are the conductivity's principal ones, which are found anew at each doping and temperature.", "While one sign of carrier conducts, the coefficient depends on how the relaxation time changes with energy, and not on its length. The second set of values has scattering in proportion to the density of states, which in doped crystals missed measurements by more, nearly always falling short, and sometimes had the wrong sign.", "The highest power factor is sought among the dopings of 10¹⁷ to 10²¹ per cm³ that give the coefficient the carriers' own sign, and leave the Fermi level within 0.5 eV of the gap.", "Doping only moves the Fermi level in the static crystal's bands, which is crude at 10²¹ per cm³. Phonon drag and polarons are left out, and whether the crystal can be so doped or so heated isn't calculated.", "The remaining notes are on the crystal's structure and ground state.", "The gap in r²SCAN is typically 20 to 30% too narrow, by our tests."], "caution": "Some of these results are doubtful; see the notes after them.", "structure": {"cell": {"a": 5.284, "b": 9.145, "c": 5.275, "beta": 109.63}, "sites": [["Mg", "2a", 0, 0, 0], ["Mg", "4g", 0, 0.3331, 0], ["Mg", "4h", 0, 0.1675, 0.5], ["Cd", "2d", 0, 0.5, 0.5], ["O", "4i", 0.2371, 0, 0.7657], ["O", "8j", 0.2373, 0.1761, 0.2434]], "relaxed_in": "r²SCAN", "starting_structure": "a calculated one from the Alexandria database"}, "values": {"net_doping_per_cm3": [1e+18, 1e+19, 1e+20, 1e+21], "seebeck_coefficient_microvolt_per_K": {"300 K": [-353, -168, -47, null], "600 K": [-442, -249, -91, null], "900 K": [-496, -301, -127, null]}, "seebeck_coefficient_with_scattering_by_density_of_states_microvolt_per_K": {"300 K": [-304, -128, -28, null], "600 K": [-394, -203, -58, null], "900 K": [-446, -252, -87, null]}, "seebeck_coefficient_by_axis_microvolt_per_K": {"best conducting": {"300 K": [-353, -168, -47, null], "600 K": [-443, -249, -91, null], "900 K": [-496, -301, -127, null]}, "second": {"300 K": [-353, -168, -47, null], "600 K": [-442, -249, -91, null], "900 K": [-496, -301, -127, null]}, "third": {"300 K": [-352, -168, -47, null], "600 K": [-443, -249, -91, null], "900 K": [-496, -301, -127, null]}}, "conductivity_over_relaxation_time_1e18_per_ohm_m_s": {"300 K": [0.083, 0.82, 7.7, null], "600 K": [0.08, 0.8, 7.5, null], "900 K": [0.078, 0.78, 7.4, null]}, "conductivity_over_relaxation_time_by_axis_1e18_per_ohm_m_s": {"best conducting": {"300 K": [0.084, 0.83, 7.7, null], "600 K": [0.081, 0.81, 7.6, null], "900 K": [0.079, 0.78, 7.5, null]}, "second": {"300 K": [0.083, 0.82, 7.7, null], "600 K": [0.081, 0.8, 7.6, null], "900 K": [0.078, 0.78, 7.4, null]}, "third": {"300 K": [0.082, 0.81, 7.6, null], "600 K": [0.08, 0.79, 7.5, null], "900 K": [0.077, 0.77, 7.3, null]}}, "fermi_level_above_the_conduction_band_bottom_eV": {"300 K": [-0.04, 0.04, 0.22, null], "600 K": [-0.14, 0.0, 0.21, null], "900 K": [-0.25, -0.07, 0.19, null]}, "conductivity_mass_in_electron_masses": {"300 K": [0.34, 0.34, 0.37, null], "600 K": [0.35, 0.35, 0.37, null], "900 K": [0.36, 0.36, 0.38, null]}, "seebeck_mass_in_electron_masses": {"300 K": [0.33, 0.33, 0.34, null], "600 K": [0.34, 0.34, 0.35, null], "900 K": [0.34, 0.34, 0.35, null]}, "highest_power_factor_over_relaxation_time_1e10_W_per_m_K2_s": {"300 K": 2.4, "600 K": 6.6, "900 K": 12}, "doping_at_that_power_factor_per_cm3": {"300 K": 2e+19, "600 K": 5e+19, "900 K": 9e+19}, "seebeck_coefficient_at_that_power_factor_microvolt_per_K": {"300 K": -131, "600 K": -130, "900 K": -134}, "gap_of_these_bands_eV": 4.55}, "ground_state": {"method": "r²SCAN", "program": "our DFT code", "energy_above_hull_meV_per_atom": 55, "magnetic_order": "none"}, "repeats": [{"of": "Boltzmann transport at a constant relaxation time", "report": ["Where the record gives no value, any figure that this repeat has for it isn't a value either.", "VASP repeated HSE06, without spin–orbit coupling and on a coarser k-mesh, at 36 of the fit's k-points, chiefly those near the carriers' band edges. Its levels near the edges there differ from our DFT code's by up to 15 meV, and the fit was made again with those differences added. What the finer mesh and the coupling do to the bands is still our DFT code's, and is unchecked. The interpolation, the sums and what is assumed of the scattering are the same for both codes.", "The bands then have a gap of 4.53 eV.", "At the same dopings, the Seebeck coefficients in μV/K are −352, −168, −47 and none at 300 K; −442, −249, −91 and none at 600 K; −496, −301, −127 and none at 900 K.", "The doped conductivities over the relaxation time, in 10¹⁸/(Ω m s), are 0.083, 0.82, 7.6 and none at 300 K; 0.08, 0.8, 7.5 and none at 600 K; 0.078, 0.78, 7.4 and none at 900 K."], "run_times": {"this_calculation": ["Our DFT code, HSE06 single point with band energies, 6 runs (12 atoms, 3×3×3 k-mesh, bands at 6 k-points): 8 to 10 s each on 16 vCPUs (AMD EPYC), summing to 54 s.", "BoltzTraP2, band interpolation and Boltzmann transport (12 atoms, 6 bands, 266 irreducible k-points): 7 s on 4 vCPUs (AMD EPYC).", "BoltzTraP2, band interpolation and search for valleys (12 atoms, 6 bands, 266 irreducible k-points): 3 s on 4 vCPUs (AMD EPYC)."]}}], "notes_on_the_results": {"notes": ["The bands are r²SCAN's, corrected by a fit to HSE06's own levels at 46 k-points. Near the edges the fit misses a point that is left out of it by about 1 meV, on average.", "The bands have a gap of 4.55 eV, against a gap of 3.66 eV in r²SCAN with spin–orbit coupling.", "Within 0.3 eV of their bottom, the conduction bands have minima at Γ (one valley).", "A null Seebeck coefficient at one doping is where the Fermi level would lie over 0.5 eV beyond the gap, which wasn't calculated."]}, "run_times": {"this_property": ["Our DFT code, r²SCAN+SOC single point with band energies, 6 runs (12 atoms, 100 k-points): from 8 s (bands at 6 k-points) to 21 s (bands at 144 k-points) on 16 vCPUs (AMD EPYC), summing to 72 s.", "Our DFT code, HSE06+SOC single point with band energies, 2 runs (12 atoms, 36 k-points, light settings): 45 s (bands at 13 k-points) and 66 s (bands at 18 k-points) on 16 vCPUs (AMD EPYC).", "BoltzTraP2, band interpolation and Boltzmann transport (12 atoms, 6 bands, 266 irreducible k-points): 7 s on 4 vCPUs (AMD EPYC).", "BoltzTraP2, band interpolation and search for valleys (12 atoms, 6 bands, 266 irreducible k-points): 4 s on 4 vCPUs (AMD EPYC)."]}}